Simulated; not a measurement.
{"formula": "La2MnIr4P3", "space_group": "P-4m2", "property": "band gap", "method": {"name": "HSE06, without phonons or spin–orbit coupling", "program": "dft", "known_error": "In our tests HSE06 closed several narrow gaps, of up to 0.3 eV, and an optical one of 0.75 eV. A zero can also be false where the real crystal has a lower symmetry."}, "notes": ["The run keeps the crystal's symmetry, so it could miss a gap that needs orbitals or charges to order.", "The remaining notes are on the crystal's structure and ground state.", "r²SCAN can give a metal moments that are too large, or that the real one lacks, and can choose the wrong order."], "values": {"band_gap_eV": 0.0}, "structure": {"cell": {"a": 4.142, "c": 10.003}, "sites": [["La", "2g", 0, 0.5, 0.2482], ["Mn", "1a", 0, 0, 0], ["Ir", "1c", 0.5, 0.5, 0.5], ["Ir", "1d", 0, 0, 0.5], ["Ir", "2g", 0, 0.5, 0.8712], ["P", "1b", 0.5, 0.5, 0], ["P", "2g", 0, 0.5, 0.6354]], "relaxed_in": "r²SCAN", "starting_structure": "a calculated one from the Alexandria database"}, "ground_state": {"method": "r²SCAN", "program": "dft", "energy_above_hull_meV_per_atom": 60, "band_gap_eV": 0.0, "band_gap_with_spin_orbit_eV": 0.0, "magnetic_order": "antiferromagnetic"}, "run_times": {"this_property": ["HSE06 single point with band energies (20 atoms, 75 k-points, bands at 12 k-points, spin-polarised): 84 s on 32 vCPUs (AMD EPYC).", "HSE06 single point (20 atoms, 75 k-points, spin-polarised): 99 s on 16 vCPUs (AMD EPYC).", "Together these used 71 vCPU-minutes."]}}